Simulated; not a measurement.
{"material": "P-3m1 La₂O₃(0001) on Fm-3m Pt(100)", "what": "A dielectric film's permittivity, and the inverse capacitance of its ideal interface, calculated in r²SCAN+rVV10", "check_against_measurements": "The interface capacitance from this method failed its check against measurements, so it is only an ideal, abrupt interface's and shouldn't be taken for a real device's. On six measured capacitors it did worse than guessing, being about 60 m²/F too low for two of amorphous Al₂O₃, for which sapphire stood in, and from 7 too low to 9 too high for the others. The permittivities were far better than guessing, but also missed the bars that were set beforehand: the static one through a few crystals with soft modes, and the electronic one narrowly.", "cell": {"method": "Both lattices are from r²SCAN+rVV10 in VASP, and the electrode is strained to fit the film. This is the pair's smallest fit, whose faces needn't be those that would grow. The learned potential PET-MAD, with D3's dispersion, relaxed 32 placings and chose the endings and how the two lie. r²SCAN+rVV10 in our DFT code then relaxed the stack to 0.01 eV/Å, within any symmetry that it nearly had, and with the electrode's last 3 Å held where that potential left it. The DFT runs have no spin. It wasn't searched for unstable modes, and nothing tests whether the two would react.", "film": {"bulk_lattice_lengths_A": [3.924, 3.924, 6.077], "atoms": 60, "thickness_between_outer_atoms_A": 22.7, "plane_at_the_interface_before_relaxing": "3 O"}, "electrode": {"bulk_lattice_lengths_A": [3.935, 3.935, 3.935], "atoms": 25, "thickness_between_outer_atoms_A": 7.7, "plane_at_the_interface_before_relaxing": "5 Pt", "strain_in_the_plane": "+3.6% and −0.3%"}, "shortest_distance_across": "2.03 Å, from the electrode's Pt to the film's O"}, "definitions": "The permittivity is along the film's normal. For a film of thickness t, 1/C per area is t/(ε ε₀) plus this one interface's inverse capacitance, and a capacitor's other interface adds its own. t counts from where the film would begin if all its atoms had the density of its middle, and each Å by which that plane is moved into the film adds 11.29/ε m²/F. A negative value only means that the film acts thinner than t. The added oxide thickness is the same quantity in Å of SiO₂. The electrode's imperfect screening is included. A small part of that, the Fermi level's rise within its bands, was worked out from its levels outside the program. Here t counts from 1.22 Å above the electrode's highest atom. Our DFT code's own output counts t from the input's dielectric_boundary, midway between the two sides, and lacks that small part, so it prints another value.", "with_relaxed_ions": {"method": "r²SCAN+rVV10, on 7×3 k-points with 0.15 eV of Gaussian smearing. A charged sheet over the film draws in 3×10¹² electrons per cm², and the values come from a straight line through the potential's change in the film. The ions relax in its field, at 0 K, with the film free along its normal and in shear but clamped in its plane. Constant forces cancel those that the first relaxation left.", "program": "Our DFT code (PAW, 500 eV)", "known_error": "The permittivity was a median of 4% from measurements at room temperature, on 39 crystals, but four of the five measured above 30 came out 18 to 110% too high. The inverse capacitance failed its check, and in trials on about 40 stacks a thicker film, a tighter relaxation or an electrode's finer k-mesh moved it by up to 0.8 m²/F, but for one that then fell into another structure.", "warnings": ["Some of these results are doubtful; see the notes after them."], "errors_from_the_lines_bend_and_any_leak_alone": {"permittivity": 0.3, "inverse_capacitance_m2_per_F": 0.06}, "static_permittivity": 25.3, "inverse_interface_capacitance_m2_per_F": 0.5, "added_oxide_thickness_A": 0.2, "notes_on_the_results": {"warnings": ["The gate stack's results may be inaccurate because the permittivity varies by 1.2% near the middle of the film. Use a thicker film of one material."]}}, "with_frozen_ions": {"method": "r²SCAN+rVV10, on 7×3 k-points with 0.15 eV of Gaussian smearing. A charged sheet over the film draws in 3×10¹² electrons per cm², and the values come from a straight line through the potential's change in the film. The ions are frozen.", "program": "Our DFT code (PAW, 500 eV)", "known_error": "The permittivity was 5% too high on average, against 36 measured crystals. This inverse capacitance wasn't compared with measurements. A k-mesh twice as fine moved it by up to 0.3 m²/F on ten electrodes. VASP repeated it within 0.5 on five of the six stacks that had a value in both codes.", "errors_from_the_lines_bend_and_any_leak_alone": {"permittivity": 0.03, "inverse_capacitance_m2_per_F": 0.2}, "electronic_permittivity": 4.42, "inverse_interface_capacitance_m2_per_F": 0.1, "added_oxide_thickness_A": 0.0}, "bulk_crystal": {"method": "The dielectric response of the film's bulk crystal in r²SCAN+rVV10, along the film's normal, at 0 K and in a fixed cell", "program": "our DFT code", "known_error": "Against measurements, the electronic value was 5% too high on average (41 crystals). The static one was a median of 5% off (43), but up to 60% too high where a mode is soft, and over three times too high in rutile.", "pressure_at_this_lattice_GPa": 0.3, "static_permittivity": 24.9, "electronic_permittivity": 4.42}, "structure": {"about": "As relaxed above. The first 60 atoms are the film's.", "cell_in_the_plane_A": [[3.924, 0.0], [-1.962, 10.195]], "symbols": "O La O La O O La O La O O La O La O O La O La O O La O La O O La O La O O La O La O O La O La O O La O La O O La O La O O La O La O O La O La O Pt Pt Pt Pt Pt Pt Pt Pt Pt Pt Pt Pt Pt Pt Pt Pt Pt Pt Pt Pt Pt Pt Pt Pt Pt", "positions_A": "0.00 2.40 38.34; 1.96 1.26 37.73; 0.00 0.13 36.22; 0.00 2.39 34.74; 1.96 1.26 34.07; 0.00 2.40 32.29; 1.96 1.26 31.64; 0.00 0.13 30.15; 0.00 2.40 28.66; 1.96 1.27 28.01; 0.00 2.39 26.22; 1.96 1.26 25.56; 0.00 0.11 24.07; 0.00 2.38 22.59; 1.96 1.23 21.89; 0.00 2.42 20.18; 1.96 1.30 19.47; 0.00 0.56 17.86; 0.00 2.52 16.51; 1.96 1.45 15.67; 1.96 5.79 38.33; 0.00 4.66 37.73; 1.96 3.52 36.22; 1.96 5.80 34.74; 0.00 4.66 34.09; 1.96 5.80 32.31; 0.00 4.67 31.64; 1.96 3.55 30.14; 1.96 5.79 28.64; 0.00 4.66 27.97; 1.96 5.80 26.16; 0.00 4.64 25.54; 1.96 3.47 24.09; 1.96 5.84 22.61; 0.00 4.68 22.02; 1.96 5.80 20.21; 0.00 4.68 19.55; 1.96 3.59 17.87; 1.96 5.88 16.46; 0.00 4.73 15.65; 0.00 9.19 38.34; 1.96 8.06 37.73; 0.00 6.93 36.22; 0.00 9.19 34.74; 1.96 8.06 34.08; 0.00 9.19 32.29; 1.96 8.05 31.64; 0.00 6.91 30.15; 0.00 9.19 28.67; 1.96 8.05 28.00; 0.00 9.20 26.24; 1.96 8.09 25.56; 0.00 7.02 24.02; 0.00 9.17 22.51; 1.96 8.09 21.83; 0.00 9.17 19.89; 1.96 7.98 19.33; 0.00 6.53 18.00; 0.00 9.37 16.35; 1.96 8.20 16.72; 1.96 6.17 6.00; 0.00 6.17 7.86; 1.96 6.14 9.74; 0.00 6.13 11.59; 1.96 6.24 13.43; 0.00 0.05 6.00; 1.96 0.05 7.86; 0.00 0.08 9.75; 1.96 0.09 11.63; 3.92 -0.02 13.51; 0.00 8.21 6.00; 1.96 8.21 7.86; 0.00 8.21 9.72; 1.96 8.23 11.58; 0.00 8.20 13.50; 0.00 4.13 6.00; 1.96 4.13 7.86; 0.00 4.10 9.76; 1.96 4.06 11.72; -0.01 4.21 13.69; 1.96 2.09 6.00; 0.00 2.09 7.86; 1.96 2.10 9.76; 0.00 2.14 11.73; 1.96 2.04 13.71"}, "run_times": ["structure search with the learned potential PET-MAD and D3 (85 atoms): 168 s on 16 vCPUs (Intel Xeon).", "r²SCAN+rVV10 relaxation of the stack in our DFT code (85 atoms): 1,103 s on 16 vCPUs (Intel Xeon).", "r²SCAN+rVV10 gating of the stack with frozen ions in our DFT code (85 atoms): 1,053 s on 16 vCPUs (Intel Xeon).", "r²SCAN+rVV10 gating of the stack with relaxed ions in our DFT code (85 atoms): 1,565 s on 32 vCPUs (AMD EPYC).", "r²SCAN+rVV10 dielectric response of the bulk crystal in our DFT code (5 atoms): 27 s on 16 vCPUs (AMD EPYC)."]}